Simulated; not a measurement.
{"formula": "Fr2TlCrF6", "space_group": "Fm-3m", "property": "effective masses", "method": {"name": "r²SCAN+U without spin–orbit coupling or phonons, as the bare bands' conductivity masses, averaged over each edge's carriers at 300 K", "program": "The DFT code and BoltzTraP2 26.3.1"}, "notes": ["The distance to the next band is the least at one k-point, among the states within 0.1 eV of the edge.", "A density-of-states mass is that of one band with both spins which would hold as many carriers.", "Spin–orbit coupling on its heavy atoms can change the masses markedly.", "The moments are held in their order, which a real crystal may have lost at 300 K. Another order, even of nearly the same energy, can halve or double a heavy mass.", "Values are capped at 50 mₑ. A heavier mass is only rough, and the interpolation's noise can make it far too light.", "These masses can depend strongly on the U, and with the same U two codes differed by a quarter in one of our tests. Real carriers in such a crystal may hop as small polarons, which are left out.", "Coordinates of k are in the reciprocal axes of the conventional cell.", "The remaining notes are on the crystal's structure and ground state.", "Nearly all the compounds of Fr from which the hull is built are copies of like elements' compounds, so a missing competing phase is likelier than usual.", "In our tests on five chlorides and bromides, the gap in r²SCAN with a U was up to 1.5 eV too narrow. We have tested no fluoride, whose gap may be several eV too narrow.", "With spin–orbit coupling a gap in r²SCAN+U is usually too narrow, so it needn't be nearer the real one than the gap without.", "r²SCAN+U can choose the wrong magnetic order, or give one to a crystal that really has none."], "caution": "Some of these results are doubtful; see the notes after them.", "values": {"electron_mass_mₑ": 1.8, "electron_density_of_states_mass_mₑ": 8.6, "effective_density_of_conduction_states_at_300_K_per_cm3": 6.3e+20, "conduction_bottom_at": "near k = (0.48, 0.48, 0.1)", "distance_to_the_next_conduction_band_of_its_spin_eV": 0.0, "distance_to_the_conduction_bottom_of_the_other_spin_eV": 0.72, "hole_mass_mₑ": "over 50", "hole_density_of_states_mass_mₑ": 28, "effective_density_of_valence_states_at_300_K_per_cm3": 3.7e+21, "valence_top_at": "Γ", "distance_to_the_next_valence_band_of_its_spin_eV": 0.0, "distance_to_the_valence_top_of_the_other_spin_eV": 1.02}, "structure": {"cell": {"a": 9.256}, "sites": [["Fr", "8c", 0.25, 0.25, 0.25], ["Tl", "4a", 0, 0, 0], ["Cr", "4b", 0.5, 0.5, 0.5], ["F", "24e", 0.292, 0, 0]], "relaxed_in": "r²SCAN+U (U = 1 eV on Cr)", "starting_structure": "a guess, made by putting other elements into another crystal's structure, with its cell estimated from like compounds, by learned potentials and a fit to DFT's volumes"}, "ground_state": {"method": "r²SCAN+U", "program": "dft", "energy_above_hull_meV_per_atom": 0, "magnetic_order": "ferromagnetic", "kind_of_order_is_decided_in_this_method": false}, "notes_on_the_results": {"notes": ["Holes, whose edge lies at Γ: 57 mₑ in all directions. Their density-of-states mass, that of one band with both spins which would hold as many carriers as all their valleys do, is 27.9 mₑ. Three bands of one spin meet at the edge, to within 5 meV. The other spin's edge lies about 1.02 eV lower.", "The remaining notes are on the crystal's structure and ground state.", "The magnetic order is undecided, since the lowest states are too close to rank with confidence.", "The gap depends on the order: in r²SCAN+U and on the same k-points, another state, with opposed spins and no net moment, has a gap that is 0.15 eV wider."], "on_the_method": {"known_error": "We have no test on magnets or on bands as narrow as its holes', whose masses depend strongly on the functional and the U, and whose real carriers often hop as small polarons."}}, "run_times": {"this_property": ["r²SCAN+U single point with band energies, 2 runs (10 atoms, 6×6×6 k-mesh, spin-polarised): 17 s (bands at 20 k-points) and 41 s (bands at 1 k-point) on 4 vCPUs.", "r²SCAN+U single point with band energies, 5 runs (10 atoms, 6×6×6 k-mesh, spin-polarised): from 9 s (bands at 50 k-points) to 42 s (bands at 320 k-points) on 16 vCPUs, summing to 1.8 min.", "BoltzTraP2, band interpolation and Boltzmann transport (10 atoms, 5 bands, 411 irreducible k-points): 14 s on 4 vCPUs (AMD EPYC).", "Together these used 34 vCPU-minutes."]}}